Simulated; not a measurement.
{"formula": "Sr3SnN", "space_group": "C2/m", "property": "electric field gradients and quadrupole couplings", "method": {"name": "r²SCAN+rVV10", "program": "dft", "known_error": "In our tests on 74 crystals, 83 quadrupole couplings of various elements lay typically 10% from the measured ones, and within 25% four times in five, though small ones can be far off."}, "notes": ["The gradients are for atoms at rest. Vzz is the tensor's principal value of largest size. A coupling is the size of eQVzz/h, for the isotope's tabulated quadrupole moment Q (Stone, IAEA, INDC(NDS)-0833, 2021). A site's number counts its element's sites in the structure's order.", "Spin–orbit coupling is left out, which can move the gradients at and beside Sn. In our tests it moved some heavy elements' by next to nothing, and Bi's in Bi₂Se₃ by over half."], "caution": "Some of these results are doubtful; see the notes after them.", "values": {"sites": {"Sr1": {"Vzz_1e21_V_per_m2": 7.71, "asymmetry": 0.91, "isotope": "87Sr", "quadrupole_coupling_size_MHz": 56.9, "highest_NQR_line_MHz": 8.8}, "Sr2": {"Vzz_1e21_V_per_m2": -8.25, "asymmetry": 0.62, "isotope": "87Sr", "quadrupole_coupling_size_MHz": 60.9, "highest_NQR_line_MHz": 9.83}, "Sn": {"Vzz_1e21_V_per_m2": 26.7, "asymmetry": 0.22}, "N1": {"Vzz_1e21_V_per_m2": -1.81, "asymmetry": 0.24, "Vzz_axis": "at 45° to its shortest bond (to Sr)", "isotope": "14N", "quadrupole_coupling_size_MHz": 0.894, "highest_NQR_line_MHz": 0.725}, "N2": {"Vzz_1e21_V_per_m2": -2.29, "asymmetry": 0.04, "Vzz_axis": "along c", "isotope": "14N", "quadrupole_coupling_size_MHz": 1.13, "highest_NQR_line_MHz": 0.861}}}, "structure": {"cell": {"a": 11.989, "b": 7.824, "c": 6.568, "beta": 104.53}, "sites": [["Sr", "4i", 0.1628, 0, 0.3248], ["Sr", "8j", 0.0847, 0.2154, 0.7895], ["Sn", "4i", 0.3627, 0, 0.7989], ["N", "2a", 0, 0, 0], ["N", "2c", 0, 0, 0.5]], "relaxed_in": "r²SCAN+rVV10", "starting_structure": "a calculated one from the Open Quantum Materials Database"}, "ground_state": {"method": "r²SCAN+rVV10", "program": "dft", "energy_above_hull_meV_per_atom": 23, "magnetic_order": "none"}, "notes_on_the_results": {"notes": ["By Löwdin's projections, N1's p orbital along the axis of Vzz holds 1.42 electrons, and the two across it 1.38 each on average; N2's p orbital along the axis of Vzz holds 1.43 electrons, and the two across it 1.38 each on average. These counts move charge from anions to cations, so they compare only between sites with like neighbours, and to about 0.03 electron. In our tests an imbalance of under 0.2 electron followed the gradient poorly.", "Where the asymmetry is near 1, Vzz's sign and axis say little.", "The remaining notes are on the crystal's structure and ground state.", "Another structure of this formula, one from OQMD in space group Pm-3m, lies 12 meV per atom below the crystal.", "In r²SCAN+rVV10, a gap as narrow as this crystal's is often half the real one, or less."]}, "run_times": {"this_property": ["r²SCAN+rVV10 single point with electric field gradients (10 atoms, 144 k-points): 11 s on 16 vCPUs (Intel Xeon).", "r²SCAN+rVV10 single point (10 atoms, 144 k-points): 19 s on 16 vCPUs (Intel Xeon).", "Together these used 8.0 vCPU-minutes."]}}